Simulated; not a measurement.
{"formula": "Y5AgAu2", "space_group": "I4/mcm", "property": "Mössbauer parameters", "of": {"nucleus": "197Au"}, "method": {"name": "r²SCAN", "program": "dft", "known_error": "Those of linear gold(I) were 11 to 38% too small, and those of square-planar gold(III) up to 1.9 mm/s off, most of all where the measured one is near zero. These runs use the DFT code's usual PAW data, as the ground state did."}, "notes": ["The hyperfine field rests on the calculated magnetic order, leaves out its orbital and dipolar parts, which can be as large, and isn't given as a value. It has hardly been tested at this nucleus, and may be several times off.", "Spin–orbit coupling is left out, which can move the gradients at and beside Au. In our tests it moved some heavy elements' by next to nothing, and Bi's in Bi₂Se₃ by over half.", "The gradients are those of the magnetic state, whose order, uneven filling of the orbitals or slight distortion can give a site a gradient or an asymmetry that the structure's symmetry forbids.", "The line was fitted to shifts from −1.47 to +2.45 mm/s, so one outside that range may be further off."], "caution": "The crystal's structure or ground state is in some doubt; see the notes after the results.", "values": {"sites": {"Au": {"isomer_shift_mm_per_s": null, "quadrupole_splitting_mm_per_s": 2.34, "Vzz_1e21_V_per_m2": 21.4, "asymmetry": 0.41, "Vzz_axis": "along c", "contact_hyperfine_field_T": null}}}, "structure": {"cell": {"a": 8.112, "c": 12.763}, "sites": [["Y", "4c", 0, 0, 0], ["Y", "16l", 0.1595, 0.6595, 0.1417], ["Ag", "4a", 0, 0, 0.25], ["Au", "8h", 0.3652, 0.8652, 0]], "relaxed_in": "r²SCAN", "starting_structure": "a calculated one from the Alexandria database"}, "ground_state": {"method": "r²SCAN", "program": "dft", "energy_above_hull_meV_per_atom": 65, "magnetic_order": "ferromagnetic"}, "notes_on_the_results": {"notes": ["The parameters are for atoms at rest. Velocities are for the γ ray of 77.3 keV. The splitting has the sign of eQVzz, for the ground level's tabulated quadrupole moment Q of +547 mb (Stone, IAEA, INDC(NDS)-0833, 2021).", "At Au the isomer shift comes out as +6.87 mm/s.", "At Au the calculation gives a contact hyperfine field of +6.4 T, counted as positive along the crystal's net spin moment.", "By Löwdin's projections in the DFT code, Au's d orbitals hold 9.51 electrons, and dxy + dx²−y² − (dxz + dyz)/2 − dz² is −0.03, with z along the axis of Vzz. These counts move charge from anions to cations, so they compare only between sites with like neighbours, and to about 0.03 electron. A positive imbalance makes Vzz more positive, but uneven p orbitals, which aren't counted, often outweigh it.", "The isomer shift is against a source in Pt, from the density at the nucleus by a straight line that is fitted to the measured shifts of 12 sites. It misses those by nearly a fifth of their range, so the shift isn't given as a value.", "The remaining notes are on the crystal's structure and ground state.", "DFT often gives a metal weak moments that the real one lacks, so this one's may not be real."]}, "run_times": {"this_property": ["r²SCAN single point with electric field gradients (16 atoms, 8×8×8 k-mesh, spin-polarised): 8.0 min on 16 vCPUs (Intel Xeon).", "r²SCAN single point with electric field gradients on a coarser k-mesh as a check (16 atoms, 6×6×6 k-mesh, spin-polarised): 3.1 min on 4 vCPUs (Intel Xeon).", "r²SCAN single point (16 atoms, 6×6×6 k-mesh, spin-polarised): 74 s on 16 vCPUs (Intel Xeon).", "Together these used 2.7 vCPU-hours."]}}